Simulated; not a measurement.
{"formula": "KCu3Se2", "space_group": "C2/m", "property": "electric field gradients and quadrupole couplings", "method": {"name": "r²SCAN", "program": "dft", "known_error": "In our tests on 74 crystals, 83 quadrupole couplings of various elements lay typically 10% from the measured ones, and within 25% four times in five, though small ones can be far off."}, "notes": ["The gradients are for atoms at rest. Vzz is the tensor's principal value of largest size. A coupling is the size of eQVzz/h, for the isotope's tabulated quadrupole moment Q (Stone, IAEA, INDC(NDS)-0833, 2021). A site's number counts its element's sites in the structure's order.", "The remaining notes are on the crystal's structure and ground state.", "r²SCAN puts Cu's and Ag's filled d levels too high, so such a compound's gap is typically 0.6 to 1.1 eV too narrow, and can close."], "caution": "The crystal's structure or ground state is in some doubt; see the notes after the results.", "values": {"sites": {"K": {"Vzz_1e21_V_per_m2": -1.14, "asymmetry": 0.09, "isotope": "39K", "quadrupole_coupling_size_MHz": 1.66, "highest_NQR_line_MHz": 0.833}, "Cu1": {"Vzz_1e21_V_per_m2": 5.61, "asymmetry": 0.42, "Vzz_axis": "at 81° to its shortest bond (to Se)", "isotope": "63Cu", "quadrupole_coupling_size_MHz": 29.8, "highest_NQR_line_MHz": 15.3}, "Cu2": {"Vzz_1e21_V_per_m2": -3.0, "asymmetry": 0.71, "Vzz_axis": "along a", "isotope": "63Cu", "quadrupole_coupling_size_MHz": 16.0, "highest_NQR_line_MHz": 8.62}, "Cu3": {"Vzz_1e21_V_per_m2": 3.79, "asymmetry": 0.41, "Vzz_axis": "at 79° to its shortest bond (to Se)", "isotope": "63Cu", "quadrupole_coupling_size_MHz": 20.2, "highest_NQR_line_MHz": 10.4}, "Se1": {"Vzz_1e21_V_per_m2": 3.67, "asymmetry": 0.32}, "Se2": {"Vzz_1e21_V_per_m2": 8.28, "asymmetry": 0.6}}}, "structure": {"cell": {"a": 15.172, "b": 3.995, "c": 8.4, "beta": 112.23}, "sites": [["K", "4i", 0.1356, 0, 0.0477], ["Cu", "4i", 0.0603, 0, 0.4135], ["Cu", "4i", 0.3106, 0, 0.5527], ["Cu", "4i", 0.4143, 0, 0.3775], ["Se", "4i", 0.1976, 0, 0.6878], ["Se", "4i", 0.4777, 0, 0.7663]], "relaxed_in": "r²SCAN", "starting_structure": "a calculated one from the Open Quantum Materials Database"}, "ground_state": {"method": "r²SCAN", "program": "dft", "energy_above_hull_meV_per_atom": 23, "magnetic_order": "none"}, "notes_on_the_results": {"notes": ["By Löwdin's projections, Cu1's d orbitals hold 9.83 electrons, and dxy + dx²−y² − (dxz + dyz)/2 − dz² is −0.02, with z along the axis of Vzz; Cu2's d orbitals hold 9.85 electrons, and dxy + dx²−y² − (dxz + dyz)/2 − dz² is +0.04, with z along the axis of Vzz; Cu3's d orbitals hold 9.83 electrons, and dxy + dx²−y² − (dxz + dyz)/2 − dz² is −0.01, with z along the axis of Vzz. These counts move charge from anions to cations, so they compare only between sites with like neighbours, and to about 0.03 electron. A positive imbalance makes Vzz more positive, but uneven p orbitals, which aren't counted, often outweigh it.", "The remaining notes are on the crystal's structure and ground state.", "Learned potentials relaxed some other structures of this formula and put them higher, and DFT didn't calculate them, so one may still be lower."]}, "run_times": {"this_property": ["r²SCAN single point with electric field gradients (12 atoms, 200 k-points): 34 s on 4 vCPUs (AMD EPYC).", "r²SCAN single point (12 atoms, 200 k-points): 46 s on 4 vCPUs (AMD EPYC).", "Together these used 5.3 vCPU-minutes."]}}